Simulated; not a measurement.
{"formula": "Ca6Pd3Cu", "space_group": "P2_1/m", "property": "orbital make-up of the electronic states", "method": {"name": "r²SCAN, with Löwdin's projections of the states", "program": "our DFT code", "known_error": "In our tests on 61 crystals, our DFT code and VASP agreed within 0.05 eV on a centre and 1 point on a share nine times in ten, but another choice of orbitals often changes a share by 10 to 60% of itself, and typically moves a centre by 0.1 eV, or by 0.3 for an early metal's d and 0.7 for a metal's p."}, "notes": ["Our DFT code projects the states on free atoms' orbitals, made orthogonal by Löwdin's method, and our own script averages over energy, so counts and shares are approximate.", "A shell's centre is the mean energy of the middle 80% of its filled states, over all its element's atoms, and its marks are the means around their 10% and 90% points. Its count includes its share of the bonds, so a formally empty shell has one too.", "Energies are from the Fermi level, and states are counted down to −12 eV. A shell may have gaps between its marks, so its centre is a mean and needn't be a level. Weight in a distant band can pull a mark far out, and the centre too.", "Densities of states are of both spins, and are converged to about 5%, except beside narrow peaks and in dips. Those at the Fermi level are averaged over about 0.1 eV, so beside a steep edge they take in its tail.", "The empty d shell of Ca is projected on for the shares, and not for the counts.", "The d shell of Ca is wide enough to take in part of the neighbours' states, so its weight at the Fermi level can be too high."], "caution": "Some of these results are doubtful; see the notes after them.", "values": {"filled_shells": {"Pd 4d": {"electrons_per_atom": 9.7, "centre_eV": -2.93, "lower_mark_eV": -3.4, "upper_mark_eV": -2.2}, "Cu 3d": {"electrons_per_atom": 9.9, "centre_eV": -2.89, "lower_mark_eV": -3.4, "upper_mark_eV": -2.4}}, "states_at_the_fermi_level_per_eV_per_atom": 0.48, "mean_states_per_eV_per_atom_in_ranges_from_the_fermi_level": {"−1.5 to 0 eV": 0.4, "−0.3 to 0 eV": 0.46, "0 to 0.3 eV": 0.53, "0 to 1.5 eV": 0.7}, "shares_at_the_fermi_level_percent": {"Ca 3d": 49, "Pd 4d": 5, "Cu 3d": 1, "the rest": 45}, "states_at_the_fermi_level_per_eV_per_atom_of_its_element": {"Ca 3d": 0.39, "Pd 4d": 0.081, "Cu 3d": 0.055}}, "structure": {"cell": {"a": 10.707, "b": 4.187, "c": 13.086, "beta": 111.33}, "sites": [["Ca", "2e", 0.0189, 0.25, 0.3914], ["Ca", "2e", 0.0687, 0.25, 0.9075], ["Ca", "2e", 0.3921, 0.25, 0.5775], ["Ca", "2e", 0.6559, 0.25, 0.1962], ["Ca", "2e", 0.6597, 0.25, 0.9036], ["Ca", "2e", 0.7519, 0.25, 0.6744], ["Pd", "2e", 0.1573, 0.25, 0.1594], ["Pd", "2e", 0.4056, 0.25, 0.9678], ["Pd", "2e", 0.8033, 0.25, 0.47], ["Cu", "2e", 0.4123, 0.25, 0.2783]], "relaxed_in": "r²SCAN", "starting_structure": "a calculated one from the Alexandria database"}, "ground_state": {"method": "r²SCAN", "program": "our DFT code", "energy_above_hull_meV_per_atom": 87, "magnetic_order": "none"}, "notes_on_the_results": {"notes": ["Within 1.5 eV of the Fermi level the density of states, per eV and atom and averaged over about 0.1 eV, is highest (1.11) at the upper end of that range. Within 1.5 eV of the Fermi level it is lowest (0.33) at the lower end of that range.", "The rest of the states lies in shells that aren't named, such as most elements' outer s, or in no orbital, as between the atoms. At the Fermi level it is so large that the named shells are a poor description. Most metals' empty p shells aren't projected on, so their neighbours' counts and shares take in part of that weight."]}, "run_times": {"this_property": ["Our DFT code, r²SCAN single point with density of states, 2 runs (20 atoms, 108 k-points, 672-point k-mesh for the density of states): 2.9 to 5.0 min each on 16 vCPUs (Intel Xeon).", "Of these, the runs added for the analysis of the shells (methods run: r²SCAN) used 79 vCPU-minutes.", "Of these, the runs added for the analysis of the Fermi level (methods run: r²SCAN) used 47 vCPU-minutes.", "A calculation may also rest on runs that weren't added for it."]}}